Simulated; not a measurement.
{"formula": "Cu3NbSe2S2", "space_group": "Cmm2", "property": "point defect", "of": {"defect": "Cu vacancy", "site": ["Cu", "2a", 0, 0, 0]}, "method": {"name": "HSE06 supercell at one k-point, with the atoms held where r²SCAN left them after a search in PBEsol, and corrected for its size", "program": "VASP 6.6.1, with our DFT code for the band gap and the permittivities, and pydefect 0.10.1 for the correction"}, "notes": ["The remaining notes are on the crystal's structure and ground state.", "r²SCAN puts Cu's and Ag's filled d levels too high, so such a compound's gap is typically 0.6 to 1.1 eV too narrow, and can close."], "caution": "Some of these results are doubtful; see the notes after them.", "structure": {"cell": {"a": 7.763, "b": 8.004, "c": 5.568}, "sites": [["Cu", "2a", 0, 0, 0], ["Cu", "4c", 0.25, 0.25, 0.4815], ["Nb", "2a", 0, 0, 0.4952], ["Se", "4d", 0.2585, 0, 0.7445], ["S", "4e", 0, 0.2344, 0.2519]], "relaxed_in": "r²SCAN", "starting_structure": "a calculated one from the Materials Project"}, "values": {"host_band_gap_eV": 2.32, "stable_charges": [0, -1], "transition_levels": [{"charges": "0/-1", "above_valence_band_eV": null, "below_conduction_band_eV": null}]}, "ground_state": {"method": "r²SCAN", "program": "our DFT code", "energy_above_hull_meV_per_atom": 0, "magnetic_order": "none"}, "notes_on_the_results": {"notes": ["Charges from +1 to −1 were calculated, in a supercell of 48 atoms whose images lie 9.8 Å apart. There, at one mean-value k-point, away from Γ, VASP relaxed six defect structures with PBEsol, and then, with r²SCAN, the best at each charge that the defect held. A relaxation stops, often at its first step in the second functional, once it is predicted to gain under 4 meV more in the first or 8 meV in the second, and that gain is counted. One that runs out of steps may have up to 50 meV left. The size correction (after Kumagai and Oba) uses a static permittivity of 6.8 to 6.9 by axis. Of two sites it is on the one that is lowest at a charge of −1, by 0.01 eV in PBEsol. Its other charges were started only there, and on another site its levels may differ.", "VASP then ran HSE06 on two of the defect's structures and on the perfect cell, with the atoms held. Those are the states that were stable in r²SCAN or might become so, and the hybrid hasn't tested any other charge. The valence-band top is the perfect cell's highest level, moved by r²SCAN's step from its k-point to the true top, and the gap of 2.3 eV is HSE06's by our DFT code.", "A carrier is widely spread in the hybrid. In so small a cell its exchange with itself and the size correction then make its level too deep, so that isn't settled. In our tests such acceptors came out 0.15 to 0.35 eV deeper than measured.", "As the Fermi level rises through the gap, the defect's charge goes from 0 to −1. (0/−1) isn't settled, and came out 0.33 eV above the valence-band top and 1.99 eV below the conduction-band bottom. No positive state was found to be stable in the gap.", "Counting from the valence-band top, the study from r²SCAN's energies, in the same gap, has (0/−1) shallow, about 0.21 eV from the valence-band top by a hydrogen-like model.", "At a charge of −1, its 2 nearest S (at first 2.34 Å away) move about 0.05 Å outwards, its 2 nearest Se (at first 2.46 Å away) move about 0.05 Å outwards, and its 2 nearest Nb (at first 2.76 to 2.81 Å away) move about 0.05 Å inwards. At a charge of 0, with one unpaired electron, its 2 nearest S (at first 2.34 Å away) move about 0.1 Å outwards, its 2 nearest Se (at first 2.46 Å away) move about 0.1 Å outwards, and its 2 nearest Nb (at first 2.76 to 2.81 Å away) move about 0.05 Å inwards.", "At a charge of 0 a carrier has a wide orbital, which in so small a cell gains up to 0.13 eV too much by exchange with itself, so it may be bound that much less."], "on_the_method": {"known_error": "This sort of defect wasn't checked systematically, but donors' levels deeper than 0.1 eV were 0.3 eV from measured ones on average, and anion vacancies' 0.5 eV."}}, "run_times": {"this_property": ["Our DFT code, r²SCAN single point (8 atoms, 48 k-points): 9 s on 4 vCPUs (AMD EPYC).", "Our DFT code, HSE06 single point with band energies (8 atoms, 54 k-points, bands at 7 k-points): 76 s on 16 vCPUs (AMD EPYC).", "Our DFT code, r²SCAN single point with band energies (8 atoms, 108 k-points, bands at 4 k-points): 10 s on 4 vCPUs (AMD EPYC).", "Our DFT code, r²SCAN DFPT Γ-point phonons, permittivity and Born charges with their ground state (8 atoms, 96 k-points, further k-points of its own for the field's response): 42 s on 16 vCPUs (AMD EPYC).", "pydefect, finite-size charge corrections, 7 runs: 2 to 3 s each on 4 vCPUs, summing to 17 s.", "Its runs, timed or not, include those on the perfect crystal, and the semilocal search for the defect's structures."]}}